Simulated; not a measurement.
{"formula": "PrCuSn", "space_group": "P6_3/mmc", "property": "band gap", "method": {"name": "HSE06, without phonons or spin–orbit coupling", "program": "our DFT code", "known_error": "In our tests HSE06 closed several narrow gaps, of up to 0.3 eV, and an optical one of 0.75 eV. A zero can also be false where the real crystal has a lower symmetry."}, "notes": ["The remaining notes are on the crystal's structure and ground state.", "Pr is calculated as trivalent, with its 4f electrons held in the core, so their moment and levels are left out. Its PAW file is pslibrary's, regenerated with an added f projector that was set by agreement with VASP.", "The ground state's values with spin–orbit coupling are our DFT code's without it, plus the changes that VASP finds in r²SCAN, since our DFT code can't add it with our PAW files that hold 4f electrons in the core."], "values": {"band_gap_eV": 0.0}, "structure": {"cell": {"a": 4.532, "c": 8.159}, "sites": [["Pr", "2a", 0, 0, 0], ["Cu", "2c", "1/3", "2/3", 0.25], ["Sn", "2d", "1/3", "2/3", 0.75]], "relaxed_in": "r²SCAN", "starting_structure": "a calculated one from the Materials Project"}, "ground_state": {"method": "r²SCAN", "program": "our DFT code", "energy_above_hull_meV_per_atom": 0, "band_gap_eV": 0.0, "band_gap_with_spin_orbit_eV": 0.0, "magnetic_order_without_4f_moments": "none"}, "run_times": {"this_property": ["Our DFT code, HSE06 single point with band energies (6 atoms, 144 k-points, bands at 3 k-points): 72 s on 16 vCPUs (AMD EPYC)."]}}